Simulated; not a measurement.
{"material": "Al0.67Sc0.33N with Ga on 16.7% of the cation sites, as a (0001) film at -1% biaxial strain", "series": ["Al0.67Sc0.33N with 8 X on cation sites, in a cell of 48 formula units, as a film at -1% strain: the element X changes", "Al0.67Sc0.33N with n Ga on cation sites, in a cell of 48 formula units, as a film at -1% strain: the number n changes", "Al0.67Sc0.33N with 8 Ga on cation sites, in a cell of 48 formula units, as a film: the strain changes"], "method": "Plane-wave PAW DFT in our DFT code, with static nuclei, in a neutral periodic cell of 48 formula units, Al24Sc16Ga8N48. Structures were searched with the learned potential PET-MAD, which also proposed the steps, and relaxed on r²SCAN+rVV10's forces at the k-point (¼, ¼, ¼). Values in r²SCAN, PBEsol and LDA are each relaxed again in that functional, on its own lattice, and HSE06's are single points on the r²SCAN+rVV10 structures. Energies, gaps and charges are taken on four k-points that include Γ, after a search for lower electronic states, which also tries spin in the main method, and in the others if the gap is narrow. A gap is between the last filled and the first empty level there, a defect's included. The smooth cutoff is centred at 570 eV, or 510 eV in HSE06. The film is a bulk cell with no surfaces, whose plane is held at this strain from the same composition's stress-free wurtzite phase (positive is tensile). Its height is free. The cations are in one fixed quasi-random arrangement. Coordinations are Hoppe's effective ones, with their weighted bond lengths. The layered structure is the wurtzite's own cell, relaxed with each column's mean buckling held at zero, so it needn't be a minimum. Two cells' levels are lined up by the mean electrostatic potential at their N atoms. There is no vibrational, surface or interface energy.", "known_errors": ["The checks against measurements give mean differences, for r²SCAN+rVV10 unless another method is named. Our marks were set beforehand. A value's is in brackets, and changes between compositions or stresses have to be within 50% of their size, with 80% going the right way.", "The lattice constant a, against AlScN and GaScN films: 0.8% off on 13 values (mark 1%); the changes are 31% off; 9 of 9 go the right way. This met our marks.", "The ratio c/a, against AlScN, AlBN, GaScN and ZnMgO films: 0.9% off on 20 values (mark 1.5%); the changes are 33% off; 12 of 12 go the right way. This met our marks.", "The HSE06 gap, against AlScN, AlBN, AlYN and ZnMgO films: 12% off on 13 values (mark 10%); the changes are 39% off; 7 of 8 go the right way. This missed our marks.", "The dopant's share past which rock salt is lower than wurtzite, against where it first appears in films: 33% off on 4 values (mark 25%). This missed our marks. It's 49% against 35 to 40% in AlScN, 37% against 58% in ZnMgO, and 19% against 30% in AlCrN.", "Other dopants weren't checked, nor the effects of vacancies or strain.", "VASP's r²SCAN+rVV10 differs by 1% on 7 energies (of 339 meV per formula unit on average).", "In undoped crystals, on 33 energies (of 350 meV per formula unit on average), the differences from the RPA are 3% for r²SCAN+rVV10, 5% for r²SCAN, 9% for PBEsol, 6% for LDA and 4% for HSE06.", "A doped cell's stress-free phases are searched twice, the second time harder. So a lower form may remain.", "Another quasi-random arrangement of the dopants changed 36 energies between phases by 5% on average, and 27 meV per formula unit at most."], "energy_over_the_wurtzite_phase_meV_per_formula_unit": {"layered hexagonal (held flat)": {"r²SCAN+rVV10": 334.6, "r²SCAN": 343.7, "PBEsol": 296.9, "LDA": 295.3, "HSE06": 335.2, "methods_agree_on_the_sign": "yes"}}, "lowest_of_these": {"r²SCAN+rVV10": "wurtzite", "r²SCAN": "wurtzite", "PBEsol": "wurtzite", "LDA": "wurtzite", "HSE06": "wurtzite"}, "changes": {"from": "Al0.67Sc0.33N with Ga on 16.7% of the cation sites, as a (0001) film at 0% biaxial strain", "the layered hexagonal (held flat) phase's energy over the wurtzite phase's, in meV per formula unit": {"r²SCAN+rVV10": 68.1, "r²SCAN": 66.9, "PBEsol": 66.4, "LDA": 68.8, "HSE06": 67.1, "methods_agree_on_the_sign": "yes"}, "the wurtzite phase's gap, in eV": {"r²SCAN+rVV10": 0.19, "r²SCAN": 0.18, "PBEsol": 0.2, "LDA": 0.21, "HSE06": 0.2, "methods_agree_on_the_sign": "yes"}, "the wurtzite phase's last filled and first empty levels, in eV": {"HSE06": [-0.15, 0.06]}}, "phases": {"wurtzite": {"search": "PET-MAD relaxed 17 starts, of which 17 kept this phase, and r²SCAN+rVV10 refined 1.", "r²SCAN+rVV10": {"a_A": 3.237, "c_A": 5.108, "c_over_a": 1.578, "mean_u": 0.3871, "least_and_most_buckling_of_a_column_A": [0.4, 0.68], "volume_per_cation_site_A3": 23.18, "by_element": {"Al": {"coordination": 4.0, "bond_A": 1.898, "bader_charge_e": 2.49}, "Sc": {"coordination": 4.0, "bond_A": 2.066, "bader_charge_e": 1.88}, "Ga": {"coordination": 4.0, "bond_A": 1.956, "bader_charge_e": 1.64}, "N": {"coordination": 3.8, "bond_A": 1.948, "bader_charge_e": -2.15}}, "mean_stress_in_the_plane_GPa": -3.1}, "r²SCAN": {"a_A": 3.24, "c_A": 5.123}, "PBEsol": {"a_A": 3.241, "c_A": 5.102}, "LDA": {"a_A": 3.217, "c_A": 5.05}, "gap_eV": {"r²SCAN+rVV10": 3.89, "r²SCAN": 3.92, "PBEsol": 3.43, "LDA": 3.4, "HSE06": 4.78}}, "layered hexagonal (held flat)": {"r²SCAN+rVV10": {"a_A": 3.237, "c_A": 4.632, "c_over_a": 1.431, "mean_u": 0.5, "least_and_most_buckling_of_a_column_A": [0.0, 0.0], "volume_per_cation_site_A3": 21.01, "by_element": {"Al": {"coordination": 3.3, "bond_A": 1.825, "bader_charge_e": 2.51}, "Sc": {"coordination": 4.2, "bond_A": 2.029, "bader_charge_e": 1.85}, "Ga": {"coordination": 3.1, "bond_A": 1.853, "bader_charge_e": 1.69}, "N": {"coordination": 3.3, "bond_A": 1.88, "bader_charge_e": -2.15}}, "mean_stress_in_the_plane_GPa": -30.7}, "r²SCAN": {"a_A": 3.24, "c_A": 4.66}, "PBEsol": {"a_A": 3.241, "c_A": 4.608}, "LDA": {"a_A": 3.217, "c_A": 4.548}, "gap_eV": {"r²SCAN+rVV10": 1.99, "r²SCAN": 2.04, "PBEsol": 1.56, "LDA": 1.49, "HSE06": 2.77}, "last_filled_and_first_empty_levels'_shifts_from_the_wurtzite_phase_eV": {"HSE06": [1.44, -0.57]}}}, "r²SCAN+rVV10_structure_of_the_wurtzite_phase": {"cell_A": [[9.711, 0.0, 0.0], [0.0, 11.213, 0.0], [0.0, 0.0, 10.217]], "fractional_positions": {"Al": "0.9993 0.0094 0.9998; 0.1660 0.2434 0.0016; 0.9974 0.1600 0.2491; 0.9944 0.0069 0.5026; 0.9945 0.1672 0.7526; 0.1582 0.9257 0.2555; 0.9913 0.4955 0.5089; 0.9962 0.6697 0.7460; 0.1597 0.9209 0.7496; 0.3333 0.1675 0.2589; 0.5053 0.4078 0.2586; 0.5101 0.2494 0.4980; 0.3385 0.4961 0.0088; 0.5003 0.7482 0.9996; 0.5084 0.9200 0.2563; 0.5108 0.7502 0.5040; 0.5040 0.9133 0.7465; 0.8331 0.2443 0.9992; 0.6696 0.1617 0.2564; 0.8325 0.2483 0.5033; 0.6730 0.1637 0.7469; 0.8367 0.9227 0.2549; 0.6749 0.5000 0.5033; 0.8391 0.9227 0.7479", "Sc": "0.1618 0.4102 0.2409; 0.9974 0.4962 0.9853; 0.1595 0.7553 0.0004; 0.1594 0.7544 0.4945; 0.3327 0.9975 0.0051; 0.5020 0.2523 0.0036; 0.3366 0.9991 0.4859; 0.3310 0.1637 0.7385; 0.5058 0.4159 0.7430; 0.3381 0.6718 0.2415; 0.3329 0.4961 0.4898; 0.3338 0.6696 0.7516; 0.6689 0.9996 0.9952; 0.8318 0.4105 0.2498; 0.8328 0.7560 0.9927; 0.6687 0.6692 0.2483", "Ga": "0.1547 0.2519 0.5007; 0.1637 0.4137 0.7555; 0.9945 0.6718 0.2574; 0.6728 0.9997 0.5036; 0.8317 0.4115 0.7499; 0.6615 0.4977 0.0016; 0.8297 0.7523 0.5054; 0.6718 0.6694 0.7514", "N": "0.9979 0.0017 0.1883; 0.1651 0.2302 0.1888; 0.9905 0.1659 0.4370; 0.1463 0.4163 0.4427; 0.9993 0.0064 0.6890; 0.1483 0.2518 0.6916; 0.9995 0.1716 0.9404; 0.1817 0.4068 0.9535; 0.9952 0.5121 0.1856; 0.1575 0.7633 0.2078; 0.9857 0.6551 0.4488; 0.1484 0.9297 0.4380; 0.9981 0.5030 0.6993; 0.1537 0.7580 0.7007; 0.9975 0.6667 0.9273; 0.1540 0.9290 0.9355; 0.3360 0.0005 0.2194; 0.5025 0.2435 0.2094; 0.3352 0.1834 0.4473; 0.5193 0.4111 0.4460; 0.3331 0.9835 0.6929; 0.5155 0.2403 0.6835; 0.3265 0.1686 0.9415; 0.4950 0.4242 0.9435; 0.3469 0.4887 0.1993; 0.5051 0.7682 0.1820; 0.3468 0.6762 0.4475; 0.5177 0.9077 0.4401; 0.3235 0.4958 0.6906; 0.5123 0.7548 0.6877; 0.3385 0.6599 0.9631; 0.4993 0.9030 0.9307; 0.6696 0.0013 0.2022; 0.8331 0.2337 0.1860; 0.6715 0.1668 0.4427; 0.8328 0.4118 0.4552; 0.6699 0.9990 0.6983; 0.8340 0.2441 0.6894; 0.6755 0.1711 0.9312; 0.8194 0.4043 0.9431; 0.6554 0.4920 0.1921; 0.8404 0.7645 0.1958; 0.6669 0.6628 0.4512; 0.8394 0.9194 0.4430; 0.6800 0.5074 0.6871; 0.8373 0.7580 0.6990; 0.6563 0.6627 0.9444; 0.8477 0.9291 0.9312"}}, "run_times": ["one phase's search with PET-MAD, and its r²SCAN+rVV10 relaxations in our DFT code, 2 runs (96 atoms): 183 to 266 s each on 4 vCPUs (AMD EPYC).", "one phase's r²SCAN+rVV10 relaxations in our DFT code as a clamped film, with starts and steps from PET-MAD (96 atoms): 95 s on 8 vCPUs (AMD EPYC).", "one route's r²SCAN+rVV10 relaxations and elastic bands in our DFT code, with starts and steps from PET-MAD (96 atoms): 490 s on 8 vCPUs (Intel Xeon).", "r²SCAN+rVV10 single points in our DFT code, with a search for lower electronic states and Bader charges (96 atoms): 565 s on 8 vCPUs (AMD EPYC).", "the phases, bands and saddle relaxed again in r²SCAN, in our DFT code, with steps from PET-MAD (96 atoms): 668 s on 8 vCPUs (Intel Xeon).", "r²SCAN single points in our DFT code, with a search for lower electronic states (96 atoms): 203 s on 8 vCPUs (AMD EPYC).", "the phases, bands and saddle relaxed again in PBEsol, in our DFT code, with steps from PET-MAD (96 atoms): 359 s on 8 vCPUs (Intel Xeon).", "PBEsol single points in our DFT code, with a search for lower electronic states (96 atoms): 69 s on 8 vCPUs (Intel Xeon).", "the phases, bands and saddle relaxed again in LDA, in our DFT code, with steps from PET-MAD (96 atoms): 1,049 s on 8 vCPUs (Intel Xeon).", "LDA single points in our DFT code, with a search for lower electronic states (96 atoms): 68 s on 8 vCPUs (AMD EPYC).", "HSE06 single points in our DFT code, with a search for lower electronic states (96 atoms): 946 s on 16 vCPUs (Intel Xeon)."]}